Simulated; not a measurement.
{"property": "core-level binding energies and their shifts (XPS)", "surface": "α-cristobalite SiO₂(101) with 4.9 single silanols per nm²", "species": "What this step leaves on the surface.", "step": "Co-reactant's ligand exchange, on α-cristobalite SiO₂(101) with 4.9 single silanols per nm²: first HfCp(NMe₂)₃ binds at O–H and loses NMe₂ as HNMe₂; and in this step H₂ replaces the grafted group's NMe₂ with H, releasing HNMe₂", "equation": "O–Hf(C₅H₅)(NMe₂)₂* + H₂ → O–HfH(C₅H₅)(NMe₂)* + HNMe₂", "notation": "A star marks what is bound to the surface. The atoms before a grafted atom count the surface's hydrogens that its ligands have taken, and it may be bonded to more. Cp is cyclopentadienyl and NMe₂ is dimethylamido.", "molecules": ["HfCp(NMe₂)₃, (cyclopentadienyl)tris(dimethylamido)hafnium", "H₂, hydrogen", "HNMe₂, dimethylamine"], "structure_from": "r²SCAN+rVV10 in our DFT code relaxed it, after a search with a learned potential. In that functional the step's energy is +1.05 eV, where a negative one is downhill. That doesn't show that the step occurs, and the product may have lower forms.", "series": ["Core levels after a step on α-cristobalite SiO₂(101) with 4.9 single silanols per nm²: first M(C₅H₅)(NMe₂)₃ binds at O–H and loses NMe₂ as HNMe₂; and in this step H₂ replaces the grafted group's NMe₂ with H, releasing HNMe₂, changing the central atom M", "Core levels after a step on α-cristobalite SiO₂(101) with 4.9 single silanols per nm²: first a precursor of Hf binds at O–H and loses NMe₂ as HNMe₂; and in this step H₂ replaces the grafted group's NMe₂ with H, releasing HNMe₂, changing the rest of the precursor", "Core levels after a step on α-cristobalite SiO₂(101) with 4.9 single silanols per nm²: first HfCp(NMe₂)₃ binds at O–H and loses NMe₂ as HNMe₂; and in this step HY replaces the grafted group's NMe₂ with Y, releasing HNMe₂, changing the molecule HY"], "slab": "The slab was cut from the bulk crystal, with two sheets of tetrahedra. Its lowest layers are held at the bulk's places, and their cut bonds are capped with H. Its top was annealed with the learned potential PET-MAD-S 1.6, and r²SCAN+rVV10 then chose among several forms. Here its cell has 64 O, 32 Si, 27 H, Hf, 7 C and N in all, on 1.63 nm², which makes 0.61 of the added species per nm².", "definition": "A binding energy is the energy that takes one electron out of that atom's core shell, with the other electrons relaxed and the nuclei held, as in the main line of an X-ray photoelectron spectrum (XPS). It counts from the clean face's vacuum level, with the substrate's own lines held where they are on the clean face, as spectra are aligned in practice. A measured spectrum counts from the sample's Fermi level, and so lies several eV lower, so it's the distances between the lines here, the substrate's included, that compare with one. A shift is this line less the other, so that a positive one is a higher binding energy. Its initial-state part is the change in the depth of the shell's Kohn–Sham level without a hole, and its final-state part is the rest, which is negative where the hole is better screened. Satellites, multiplets and vibrations are left out.", "method": "Plane-wave PAW DFT in VASP 6.6.1, in r²SCAN, HSE06 and PBEsol, all on that one structure, with a cutoff of 450 eV, real-space projectors, Gaussian smearing of 0.05 eV, the Γ point, and the Coulomb kernel cut off across the vacuum. The PAW files are O, Si_GW, H, Hf_sv_GW, C and N_GW. Each energy is the difference of two self-consistent total energies, with and without the hole (ΔSCF). The hole is spherical and has no spin, and the rest of the core is frozen. The runs have no spin. The electron leaves the slab. Our own classical correction turns the thin slab, with a hole in every cell, into a thick solid with one hole. It treats the hole as a charge in a layered dielectric (after Komsa and Pasquarello, Phys. Rev. Lett. 110, 095505, 2013), whose permittivity is the slab's own answer to a field in r²SCAN. With a hole the bands' fillings are held, with few or no empty bands, so VASP's warnings of too few bands and of their order are expected. The energy is minimised until a step gains under 3 meV, or for at most 16 steps (twice, if those still gain over 30), in PBEsol from the ground state's orbitals, and then in each other functional from the last one's. That aims at the state which grows out of the ground state, though where the hole pulls an empty level down, electrons can drift into it. Charges are Bader's, from critic2, and count the hole's own. They're only a rough guide to a shift, since a hole makes its atom's basin swell, and the border between two atoms of one element moves easily. So a species' gain of Bader electrons overstates what the hole draws from the slab, most of all where its atom is bonded to the surface. A bond here is a distance within about 0.4 Å of the sum of two covalent radii.", "scale": "The calculation gives only differences, so each functional is made to match one measured line of each element, which no shift depends on: Hf 4f7/2 at 14.2 eV from the Fermi level in hafnium (as given by the X-Ray Data Booklet), with HSE06 made to match r²SCAN on HfCl4 gas instead; N 1s at 405.52 eV in NH3 gas (as given by Jana and Herbert, 2023); C 1s at 290.84 eV in CH4 gas (as given by Wang and Chong, 2025); O 1s at 539.9 eV in H2O gas (as given by Ozaki et al., 2016); Si 2p3/2 at 107.1 eV in SiH4 gas (our estimate from the 107.3 eV that Ozaki et al., 2016 give for Si 2p, which we take for the doublet's centre). ", "known_errors": "Our lab check was on OH, water and small molecules on oxides, half of them on TiO₂. r²SCAN missed 14 measured shifts between two lines of one element in one sample by 0.30 eV on average, or 11% of their mean size (HSE06 by 0.31 eV and PBEsol by 0.29 eV), and by 1.1 at most, and had the right sign in 14 of the 14 of 0.2 eV or more. It missed 4 distances between lines of unlike elements by 0.34 eV on average, or 0.16% (HSE06 by 0.26 eV and PBEsol by 0.53 eV), and by 0.5 at most. That met our own marks. It had no case like this one, with such a species on this sort of substrate, so these values' errors may be larger. A transition metal's own line in a compound is less sure: r²SCAN missed 6 measured shifts of Ti, Cr, Fe and Co between gases by 0.45 eV on average, or 18% (HSE06 by 0.30 eV). The scale of Hf is set in a metallic crystal, and carries over to other materials less well. On such scales r²SCAN's binding energies of gases were off from measurements by -0.1 to +0.1 eV for Sn, -1.2 to -0.3 eV for Ti, -1.1 to -0.3 eV for Cr, +0.3 to +0.4 eV for Fe and +0.2 to +0.9 eV for Co (at most 0.3%), and no other element was tested. A distance between such a line and another element's has that error too, and shifts between like compounds should be surer. On the molecules by which we chose the PAW files, r²SCAN's shifts differed on average from those of all-electron PySCF, whose whole core relaxes, by 0.04 eV for Hf (2%; 3 molecules; 0.25 eV in the final-state part alone), 0.04 eV for N (1%; 8 molecules; 0.02 eV in the final-state part alone), 0.05 eV for C (1%; 10 molecules; 0.03 eV in the final-state part alone), 0.03 eV for O (2%; 8 molecules; 0.05 eV in the final-state part alone) and 0.18 eV for Si (7%; 6 molecules; 0.11 eV in the final-state part alone). In tests on a few insulators and semiconductors, a line moved by 0.03 eV on average and 0.16 at most with the holes twice as far apart, at the same coverage (21 holes, in PBEsol); by 0.03 eV on average and 0.10 at most with a thicker slab (9 holes, in PBEsol); by 0.01 eV on average and 0.08 at most with a finer k-mesh (15 holes, in PBEsol); by 0.03 eV on average and 0.13 at most with a cutoff of 600 eV and exact projectors (9 holes, in r²SCAN). Between our thin slabs of one compound, the distance of the substrate's own lines from each other varies by up to about 0.4 eV (0.7 in SrTiO₃). No shift of a surface species from a free molecule was checked against measurements, and such a one also has the error of the face's vacuum level. The lines are for this coverage, and include the field of the species in the other cells. In three PBEsol tests outside metals, a quarter of the coverage moved a line by 0.14 to 0.37 eV, or 14 to 27% of the species' change to the vacuum level. A line also depends on its structure: bonds 0.02 Å shorter moved one molecule's Hf 4f by 0.22 eV.", "doubts_on_the_structure": ["Each line's atom is described by its bonds in the structure that was used."], "substrate": {"about": "Its own lines are of a hole on one atom near the clean slab's middle, which is only 4 Å under its outermost atoms, moved by their initial-state shifts to the mean of that element's atoms there.", "binding_energy_eV": {"Si 2p3/2": {"r²SCAN": 108.64, "HSE06": 108.69, "PBEsol": 108.4}, "O 1s": {"r²SCAN": 537.97, "HSE06": 537.95, "PBEsol": 537.94}}, "electronic_permittivity_in_the_slab's_middle_in_r²SCAN": 2.2, "change_of_the_vacuum_level_from_the_clean_face's_in_r²SCAN_eV": -0.53}, "lines": [{"line": "Hf 4f7/2", "atom": "Hf1", "which_is": "Hf in C7H12HfN, bonded to H, N and 5 C, and to O of the surface", "atoms_like_it_with_itself": 1, "bond_lengths_ang": {"H": [1.83], "N": [2.06], "C": [2.47, 2.48, 2.5, 2.52, 2.52], "surface O": [1.94]}, "height_over_the_clean_face's_outermost_heavy_atom_ang": 1.5, "binding_energy_eV": {"r²SCAN": 21.55, "HSE06": 21.47, "PBEsol": 21.27}, "shifts": [{"from": "free HfCp(NMe2)3's Hf bonded to 3 N and 5 C", "eV": {"r²SCAN": 1.11, "HSE06": 1.08, "PBEsol": 1.1}, "initial-state_part_in_r²SCAN_eV": 1.43, "final-state_part_in_r²SCAN_eV": -0.32}], "in_r²SCAN": {"bader_charge_without_and_with_the_hole_e": [2.27, 2.22], "species'_gain_of_bader_electrons_with_the_hole": 0.22, "correction_for_the_hole's_images_already_included_eV": 2.25}}, {"line": "N 1s", "atom": "N2", "which_is": "N in C7H12HfN, bonded to 2 C and Hf", "atoms_like_it_with_itself": 1, "bond_lengths_ang": {"C": [1.45, 1.46], "Hf": [2.06]}, "hydrogen_bonds": ["accepted from O, 1.75 Å from the H"], "height_over_the_clean_face's_outermost_heavy_atom_ang": 1.8, "binding_energy_eV": {"r²SCAN": 403.74, "HSE06": 403.77, "PBEsol": 403.92}, "shifts": [{"from": "free HfCp(NMe2)3's N bonded to 2 C and Hf (the mean of 3 such atoms, at 402.88 eV in r²SCAN, which lie from 402.71 to 402.98)", "eV": {"r²SCAN": 0.86, "HSE06": 0.89, "PBEsol": 0.84}, "initial-state_part_in_r²SCAN_eV": 1.35, "final-state_part_in_r²SCAN_eV": -0.49}], "in_r²SCAN": {"bader_charge_without_and_with_the_hole_e": [-1.29, -1.2], "species'_gain_of_bader_electrons_with_the_hole": 0.15, "correction_for_the_hole's_images_already_included_eV": 2.25}}, {"line": "C 1s", "atom": "C3", "which_is": "C in C7H12HfN, bonded to 3 H and N", "atoms_like_it_with_itself": 1, "bond_lengths_ang": {"H": [1.09, 1.1, 1.1], "N": [1.45]}, "height_over_the_clean_face's_outermost_heavy_atom_ang": 1.5, "binding_energy_eV": {"r²SCAN": 291.0, "HSE06": 291.02, "PBEsol": 290.96}, "shifts": [{"from": "free HfCp(NMe2)3's C bonded to 3 H and N", "eV": {"r²SCAN": 0.25, "HSE06": 0.26, "PBEsol": 0.23}, "initial-state_part_in_r²SCAN_eV": 0.75, "final-state_part_in_r²SCAN_eV": -0.5}], "in_r²SCAN": {"bader_charge_without_and_with_the_hole_e": [0.36, -0.76], "species'_gain_of_bader_electrons_with_the_hole": 0.09, "correction_for_the_hole's_images_already_included_eV": 2.23}}, {"line": "C 1s", "atom": "C4", "which_is": "C in C7H12HfN, bonded to 3 H and N", "atoms_like_it_with_itself": 1, "bond_lengths_ang": {"H": [1.1, 1.1, 1.1], "N": [1.46]}, "height_over_the_clean_face's_outermost_heavy_atom_ang": 3.1, "binding_energy_eV": {"r²SCAN": 291.41, "HSE06": 291.43, "PBEsol": 291.37}, "shifts": [{"from": "free HfCp(NMe2)3's C bonded to 3 H and N", "eV": {"r²SCAN": 0.66, "HSE06": 0.66, "PBEsol": 0.63}, "initial-state_part_in_r²SCAN_eV": 1.19, "final-state_part_in_r²SCAN_eV": -0.53}], "in_r²SCAN": {"bader_charge_without_and_with_the_hole_e": [0.28, -0.79], "species'_gain_of_bader_electrons_with_the_hole": 0.11, "correction_for_the_hole's_images_already_included_eV": 2.32}}, {"line": "C 1s", "atom": "C5", "which_is": "C in C7H12HfN, bonded to H, 2 C and Hf", "atoms_like_it_with_itself": 5, "bond_lengths_ang": {"H": [1.08], "C": [1.41, 1.42], "Hf": [2.5]}, "height_over_the_clean_face's_outermost_heavy_atom_ang": 3.7, "binding_energy_eV": {"r²SCAN": 290.3, "HSE06": 290.41, "PBEsol": 290.34}, "shifts": [{"from": "free HfCp(NMe2)3's C bonded to H, 2 C and Hf", "eV": {"r²SCAN": 0.37, "HSE06": 0.37, "PBEsol": 0.35}, "initial-state_part_in_r²SCAN_eV": 0.8, "final-state_part_in_r²SCAN_eV": -0.43}], "in_r²SCAN": {"bader_charge_without_and_with_the_hole_e": [-0.09, -1.29], "species'_gain_of_bader_electrons_with_the_hole": 0.11, "range_of_the_like_atoms'_initial-state_shifts_from_this_one_eV": [-0.11, 0.02], "correction_for_the_hole's_images_already_included_eV": 2.33}}, {"line": "O 1s", "atom": "O6", "which_is": "surface O bonded to Si, and to Hf of the species", "atoms_like_it_with_itself": 1, "bond_lengths_ang": {"Si": [1.6], "species Hf": [1.94]}, "height_over_the_clean_face's_outermost_heavy_atom_ang": -0.4, "binding_energy_eV": {"r²SCAN": 536.78, "HSE06": 536.73, "PBEsol": 536.83}, "shifts": [{"from": "the substrate's own line", "eV": {"r²SCAN": -1.19, "HSE06": -1.22, "PBEsol": -1.11}, "initial-state_part_in_r²SCAN_eV": -0.49, "final-state_part_in_r²SCAN_eV": -0.7}], "in_r²SCAN": {"bader_charge_without_and_with_the_hole_e": [-1.46, -0.83], "correction_for_the_hole's_images_already_included_eV": 2.12}}], "agreement_of_the_functionals": {"shifts_whose_sign_they_agree_on": 6, "shifts_whose_sign_they_disagree_on": 0, "their_mean_span": "0.04 eV, or 6% of the shifts' mean size"}, "clean_face's_top_atoms'_binding_energies_in_r²SCAN_eV": ["O bonded to H and Si, 0.3 Å deep: 538.52", "O bonded to 2 Si, 1.3 Å deep: 538.13", "O bonded to 2 Si, 1.9 Å deep: 538.04", "O bonded to 2 Si, 2.9 Å deep: 537.98"], "structure": {"about": "In Å, with z along the outward normal. The atoms with lines are numbered, and the rest of the species and the slab's nearest atoms follow.", "cell_ang": [[12.857, 0.0, 0.0], [-2.052, 12.692, 0.0], [0.0, 0.0, 23.0]], "atoms": ["Hf1 0.00 0.00 0.00", "N2 0.87 1.84 0.29", "C3 2.07 2.58 -0.06", "C4 0.35 2.27 1.59", "C5 0.63 -1.07 2.18", "O6 -0.25 -0.30 -1.90", "C 1.14 -2.19 0.25", "C 1.66 -1.33 1.25", "C -0.54 -1.74 1.74", "C -0.21 -2.45 0.56", "H 1.68 -2.58 -0.60", "H 2.67 -0.94 1.29", "H 0.70 -0.44 3.05", "H -1.50 -1.73 2.22", "H -0.89 -3.04 -0.04", "H -0.49 1.63 1.91", "H 1.13 2.22 2.37", "H -0.04 3.29 1.55", "H 2.91 2.30 0.59", "H 2.35 2.38 -1.09", "H 1.91 3.66 0.04", "H -1.74 0.33 0.47", "Si -0.43 -1.00 -3.33", "H -0.15 2.68 -0.87", "O 2.11 1.45 -3.30", "H 3.34 -1.09 -1.50", "O 3.57 -3.44 -1.88", "O 0.13 0.05 -4.45", "O 0.42 -2.37 -3.40", "O -1.95 -1.43 -3.66", "O 3.21 -0.13 -1.51", "O -0.74 3.24 -1.45", "Si 3.44 0.60 -2.95", "O 4.69 1.61 -2.87", "H 4.48 -3.46 -1.55", "O 0.96 4.81 -2.83", "Si 0.92 1.46 -4.40", "O -0.73 -4.74 -2.86", "H -2.94 2.79 -1.50", "O 1.79 -4.53 -3.54", "Si -0.33 3.83 -2.89", "O -3.28 0.77 -3.43", "Si 3.34 -4.16 -3.33"]}, "run_times": ["the ground state of a slab in VASP, in PBEsol and then r²SCAN and then HSE06, with its answer to a field (132 atoms): 1,403 s on 16 vCPUs (AMD EPYC).", "a core hole of a slab in VASP, in PBEsol and then r²SCAN and then HSE06, 6 runs (132 atoms): 875 to 1,784 s each on 16 vCPUs (AMD EPYC, Intel Xeon)."]}